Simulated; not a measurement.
{"formula": "Fe11Ge5", "space_group": "P4/mmm", "property": "magnetic ground state among collinear orders", "method": {"name": "r²SCAN", "program": "dft", "known_error": "On metals of V to Ni other than oxides and halides in our tests, it told rightly whether a magnet has a net moment or is an antiferromagnet in 82 of 96, made strong magnets' net moments 14% too large on average, and gave moments to 13 of 22 that have no magnetic order. Its competing phases and elements may have used any of our builds. Put on one zero, their energies agreed within 0.13 meV per atom in nine of ten, but about one magnetic run in fifty ended in another state."}, "notes": ["The moments are spins alone, and a site's is that within a sphere whose radius is about 0.4 of its atom's shortest bond.", "A label such as Fe2 counts that element's sites, in the structure's order.", "Moments that are too large can reverse the polarisation's sign, as they do in iron.", "r²SCAN puts the magnetic metals Cr, Fe and Co too low in energy beside many of their compounds, so one that has been made can seem unstable, most of all where that element is among its competing phases.", "In our tests r²SCAN made most magnetic metals' net moments too large, a few by over half. A weak moment can be several times too large, and even a large one may not be real."], "caution": "Some of these results are doubtful; see the notes after them.", "structure": {"cell": {"a": 5.215, "c": 7.402}, "sites": [["Fe", "1a", 0, 0, 0], ["Fe", "2e", 0, 0.5, 0.5], ["Fe", "8r", 0.2499, 0.2499, 0.2513], ["Ge", "1b", 0, 0, 0.5], ["Ge", "1c", 0.5, 0.5, 0], ["Ge", "1d", 0.5, 0.5, 0.5], ["Ge", "2f", 0, 0.5, 0]], "relaxed_in": "r²SCAN", "starting_structure": "a guess, made by putting other elements into another crystal's structure, and relaxing or resizing it with learned potentials"}, "values": {"magnetic_order": "ferromagnetic", "kind_of_order_is_decided_in_this_method": true, "net_moment_μB_per_formula_unit": 28.86, "magnetisation_T": 1.67, "site_moments_μB": {"Fe2": 2.7, "Fe1": 2.65, "Fe3": 2.76, "Ge2": -0.03, "Ge1": -0.1, "Ge4": -0.05, "Ge3": -0.1}, "spin_polarisation_at_fermi_level_percent": -18, "list_of_orders": [{"order": "parallel spins", "energy_meV_per_magnetic_atom": 0}, {"order": "spins opposed in none of the Fe2–Fe3 pairs at 2.61 Å and half of the Fe1–Fe3 pairs at 2.62 Å", "energy_meV_per_magnetic_atom": 28}, {"order": "spins opposed in 1/8 of the Fe2–Fe3 pairs at 2.61 Å and 3/8 of the Fe1–Fe3 pairs at 2.62 Å", "energy_meV_per_magnetic_atom": 76}, {"order": "spins opposed in all of the Fe2–Fe3 pairs at 2.61 Å and none of the Fe1–Fe3 pairs at 2.62 Å", "energy_meV_per_magnetic_atom": 147}]}, "ground_state": {"method": "r²SCAN", "program": "dft", "energy_above_hull_meV_per_atom": 113}, "notes_on_the_results": {"notes": ["By their coarse meshes of k-points, the list's energies can be several meV off.", "The polarisation is averaged over about 0.1 eV, and is negative since it favours the minority spin.", "The crystal's relaxation began in space group Pm-3m with 16 atoms in the primitive cell, and didn't keep that symmetry.", "This is the lowest state found from 74 collinear starts. The list's distances and energies, per Fe, are from rougher runs with fewer k-points, on one structure close to the final one. With the two compared states relaxed and with the full k-points, the best other state lies 19.2 meV per Fe higher. The list leaves out further states, from +89 up.", "Parallel spins gain 56 meV per Fe by a distortion that changes the crystal's symmetry, to which an opposed order led, and the comparison allows for that."]}}